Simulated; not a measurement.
{"formula": "Pb4GeS5", "space_group": "I4", "property": "band gap", "method": {"name": "HSE06, without phonons or spin–orbit coupling, but for the values that name the coupling", "program": "dft", "known_error": "In our tests on 56 compounds of Tl, Pb or Bi, HSE06 without spin–orbit coupling missed the measured gap by 0.5 eV on average, and was usually too wide."}, "notes": ["The change that spin–orbit coupling makes to the gap is from HSE06 made self-consistent with it.", "The gap with the coupling is the one to compare with measurement.", "In our tests on 16 gaps under 4 eV, HSE06 with the coupling was 0.2 eV narrower than measured on average, and it can be 1 eV narrower in an ionic crystal.", "Coordinates of k are in the reciprocal axes of the conventional cell.", "The remaining notes are on the crystal's structure and ground state.", "The ground state's two gaps alone don't show whether spin–orbit coupling has inverted the bands."], "values": {"band_gap_eV": 0.98, "gap_type": "direct", "valence_top_at": "zone-boundary point k = (0.5, 0, 0.5)", "conduction_bottom_at": "zone-boundary point k = (0.5, 0, 0.5)", "least_direct_gap_eV": 0.98, "band_gap_with_spin_orbit_eV": 0.57, "least_direct_gap_with_spin_orbit_eV": 0.57}, "structure": {"cell": {"a": 9.239, "c": 5.916}, "sites": [["Pb", "8c", 0.1005, 0.3011, 0], ["Ge", "2a", 0, 0, 0.4778], ["S", "2a", 0, 0, 0.0756], ["S", "8c", 0.0968, 0.2881, 0.5088]], "relaxed_in": "r²SCAN+rVV10", "starting_structure": "a calculated one from the Alexandria database"}, "ground_state": {"method": "r²SCAN+rVV10", "program": "dft", "energy_above_hull_meV_per_atom": 48, "band_gap_eV": 0.75, "band_gap_with_spin_orbit_eV": 0.36, "magnetic_order": "none"}, "run_times": {"this_property": ["HSE06 single point with band energies, 2 runs (10 atoms, bands at 3 k-points): 30 s (45 k-points) and 47 s (81 k-points) on 16 vCPUs (Intel Xeon).", "HSE06+SOC single point with band energies (10 atoms, 45 k-points, bands at 3 k-points): 2.1 min on 16 vCPUs (AMD EPYC).", "Together these used 54 vCPU-minutes."]}}